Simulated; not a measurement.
{"formula": "TiOs", "space_group": "Pm-3m", "property": "relaxed structure and ground state", "method": {"name": "B3LYP", "program": "dft", "in_general": "The crystal is relaxed with density functional theory in a plane-wave PAW code, using B3LYP, a hybrid functional that was fitted to molecules, with a fifth of exact exchange, with spin. DFT starts from a learned potential's guess (PET-MAD or PET-OMat) where that lies near the starting structure, and from the starting structure too where the guess goes far. A few collinear magnetic orders are tried wherever a moment survives, and the relaxation keeps the starting symmetry unless such an order lowers it. All this is at 0 K, for perfectly ordered crystals, without zero-point energy, spin–orbit coupling, a Hubbard U or long-range dispersion forces. Here r²SCAN relaxes each crystal first and searches its magnetic orders. B3LYP then relaxes it again on a coarser k-mesh, and its energy is corrected to the usual mesh by the change that r²SCAN shows between the two. In HSE06, where we tested it, that leaves an error of about 2 meV per atom in an insulator, and up to 20 in a metal. Where both functionals give a crystal no moments and a gap of over 0.15 eV, and r²SCAN shows that the coarser mesh displaces its structure, that is corrected in the same way."}, "notes": ["B3LYP began from r²SCAN's result, and ran on a coarser k-mesh. Its energy is corrected to the usual mesh by the change that r²SCAN shows between the two, which in a metal leaves it uncertain by 5 to 20 meV per atom."], "structure": {"cell": {"a": 3.105}, "sites": [["Ti", "1a", 0, 0, 0], ["Os", "1b", 0.5, 0.5, 0.5]], "relaxed_in": "B3LYP", "starting_structure": "a measured one from the Crystallography Open Database", "before_relaxation": {"space_group": "Pm-3m", "cell": {"a": 3.08}, "sites": [["Ti", "1a", 0, 0, 0], ["Os", "1b", 0.5, 0.5, 0.5]]}}, "values": {"volume_Å3_per_atom": 14.97, "density_g_per_cm3": 13.21, "band_gap_eV": 0.0, "magnetic_order": "none"}, "measured": ["Measured at an unlisted temperature: a = 3.080 Å (Russian Metallurgy, page 147, 1971; COD 1537945). The relaxed volume is 2.5% larger."], "notes_on_the_results": {"notes": ["Relaxed TiOs: space group Pm-3m, 2 atoms in the primitive cell, 14.97 Å³ per atom, 13.21 g/cm³", "Neighbours: Ti has 8 Os at 2.69 Å and 6 Ti at 3.11 Å. Os has 8 Ti at 2.69 Å and 6 Os at 3.11 Å.", "Formation energy: −0.965 eV per atom, from hcp Ti (space group P6_3/mmc) and hcp Os (space group P6_3/mmc).", "Magnetism: no moments. No lower state with moments came from a search in r²SCAN, or from a start with high spins in B3LYP.", "r²SCAN had relaxed the crystal to 14.62 Å³ per atom.", "Band gap (B3LYP): none, so it is a metal."]}, "run_times": {"this_calculation": ["r²SCAN single point, 6 runs (2 atoms): from 4 s (1,458 k-points) to 8 s (2,048 k-points, spin-polarised, light settings) on 4 vCPUs (Intel Xeon), summing to 36 s.", "r²SCAN relaxation, 2 runs (2 atoms, 4 steps): 5 s (3,456 k-points) and 13 s (6,750 k-points) on 4 vCPUs (Intel Xeon).", "B3LYP single point, 3 runs (2 atoms, 1,458 k-points): from 23 s to 3.5 min (spin-polarised) on 16 vCPUs, summing to 5.2 min.", "B3LYP single point, with its SCF unconverged (2 atoms, 1,458 k-points, spin-polarised): 8.1 min on 16 vCPUs (Intel Xeon).", "B3LYP relaxation (2 atoms, 1,458 k-points, 5 steps): 2.2 min on 16 vCPUs (Intel Xeon).", "Together these used 4.2 vCPU-hours."]}}